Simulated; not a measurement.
{"formula": "CaBi2O4", "space_group": "Cm", "property": "band gap", "method": {"name": "HSE06, without phonons or spin–orbit coupling, but for the values that name the coupling", "program": "dft", "known_error": "In our tests on 56 compounds of Tl, Pb or Bi, HSE06 without spin–orbit coupling missed the measured gap by 0.5 eV on average, and was usually too wide."}, "notes": ["HSE06's band edges were sought on its k-mesh, at points where the ground state's bands lie at or near their edges, and where its own levels pointed to a narrower gap. So a place that symmetry doesn't fix is usually taken from those bands, and is only rough.", "The change that spin–orbit coupling makes to the gap is from HSE06 made self-consistent with it.", "HSE06's band edges weren't searched for again with the coupling, so its gap with that may really be narrower.", "In our tests on 16 gaps under 4 eV, HSE06 with the coupling was 0.2 eV narrower than measured on average, and it can be 1 eV narrower in an ionic crystal.", "Coordinates of k are in the reciprocal axes of the conventional cell."], "caution": "The crystal's structure or ground state is in some doubt; see the notes after the results.", "structure": {"cell": {"a": 12.288, "b": 6.74, "c": 17.427, "beta": 92.83}, "sites": [["Ca", "2a", 0, 0, 0], ["Ca", "2a", -0.0127, 0, 0.3707], ["Ca", "2a", 0.1755, 0, 0.8436], ["Ca", "2a", 0.3401, 0, 0.6737], ["Ca", "2a", 0.5052, 0, 0.5144], ["Ca", "2a", 0.8277, 0, 0.1608], ["Bi", "2a", 0.2984, 0, 0.2966], ["Bi", "2a", 0.3244, 0, 0.0483], ["Bi", "2a", 0.6772, 0, 0.9612], ["Bi", "2a", 0.6387, 0, 0.3462], ["Bi", "2a", 0.676, 0, 0.7183], ["Bi", "2a", 1.0113, 0, 0.6356], ["Bi", "4b", 0.0723, 0.2524, 0.1691], ["Bi", "4b", 0.2569, 0.2536, 0.5084], ["Bi", "4b", 0.4246, 0.243, 0.8371], ["O", "2a", 0.0007, 0, 0.2377], ["O", "2a", -0.002, 0, 0.7685], ["O", "2a", 0.1198, 0, 0.1031], ["O", "2a", 0.1915, 0, 0.5788], ["O", "2a", 0.3348, 0, 0.9257], ["O", "2a", 0.335, 0, 0.455], ["O", "2a", 0.5041, 0, 0.7419], ["O", "2a", 0.4627, 0, 0.2767], ["O", "2a", 0.6593, 0, 0.5942], ["O", "2a", 0.6619, 0, 0.0835], ["O", "2a", 0.8113, 0, 0.4064], ["O", "2a", 0.8673, 0, 0.9017], ["O", "4b", 0.0872, 0.2392, 0.9225], ["O", "4b", 0.0871, 0.2736, 0.4233], ["O", "4b", 0.2468, 0.2408, 0.2239], ["O", "4b", 0.2672, 0.2182, 0.7621], ["O", "4b", 0.4154, 0.256, 0.5888], ["O", "4b", 0.4202, 0.2586, 0.0796]], "relaxed_in": "r²SCAN", "starting_structure": "a calculated one from the Materials Project"}, "values": {"band_gap_eV": 2.74, "gap_type": "indirect", "valence_top_at": "near k = (0, 0.5, 0.5)", "conduction_bottom_at": "Γ", "least_direct_gap_eV": 2.95, "least_direct_gap_at": "near k = (0, 0.63, 0)", "band_gap_with_spin_orbit_eV": 2.13, "least_direct_gap_with_spin_orbit_eV": 2.39}, "ground_state": {"method": "r²SCAN", "program": "dft", "energy_above_hull_meV_per_atom": 112, "band_gap_eV": 2.22, "band_gap_with_spin_orbit_eV": 1.63, "magnetic_order": "none"}, "notes_on_the_results": {"notes": ["The remaining notes are on the crystal's structure and ground state.", "The crystal's relaxation moved far from the starting structure.", "The crystal lies 112 meV per atom above another structure of this formula, one from the Materials Project in space group C2/c.", "The ground state's band edges weren't searched for again with spin–orbit coupling, so its gap with that may be too wide."]}, "run_times": {"this_property": ["HSE06 single point with band energies (42 atoms, 16 k-points, bands at 5 k-points): 80 s on 32 vCPUs (Intel Xeon).", "HSE06 single point with band energies (42 atoms, 9 k-points, bands at 3 k-points): 1.8 min on 16 vCPUs (Intel Xeon).", "HSE06+SOC single point with band energies (42 atoms, 9 k-points, bands at 3 k-points): 16 min on 32 vCPUs (Intel Xeon).", "Together these used 9.5 vCPU-hours."]}}